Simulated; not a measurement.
{"material": "amorphous Zn₀.₆Hf₀.₄O₁.₄ on GaN", "family": "amorphous insulators on GaN and silicon carbide", "design": {"channel": "GaN", "host": "Zn", "guest": "Hf", "share": 0.4, "nitrogen": 0}, "what": "one cell of amorphous Zn₀.₆Hf₀.₄O₁.₄", "formula": "Hf20Zn30O70", "method": "Quenched from the melt with the learned potential PET-MAD, which also gave the vibrations, and relaxed with its cell in r²SCAN (our DFT code). The gap with vibrations is from one snapshot, so its difference from the gap at rest is noisy. A gap is at Γ. It passes over one filled level for every 20 anions, and up to as many empty ones that are spread over fewer than ten atoms. The optical permittivity is from r²SCAN in VASP.", "check_against_measurements": {"summary": "Barriers for holes were compared with 18 photoemission values from three groups, mostly of simple oxides on GaN. A change of insulator within one group's values was 0.63 eV off, against 1.03 eV for predicting no change, but among the metal oxides alone it was hardly better than predicting no change. Barriers for electrons failed the same check (1.6 eV off, no better than no change), and oxynitrides, the interface's own dipole and the other properties are unchecked.", "properties": {"barrier for holes": {"bar": "missed, with an error in a change of 0.63 eV, where 0.5 was allowed and predicting no change gives 1.03", "least_change_taken_as_resolved": "0.65 eV"}}, "failed": {"barrier for electrons": "an error in a change of 1.63 eV, against a bar of 0.50 and 1.60 for predicting no change"}}, "known_limit": "Against 12 measured cases on GaN and SiC, ten of this method's conduction edges were within about 0.8 eV, as often high as low. MgO's was about 3 eV too low, and that of an oxide of Al and Ti 1.5 eV too high. So a change in the barrier for electrons between insulators was no better than predicting none.", "caveats": ["By our own rule, a cell is partly crystallised if its cations' strongest Bragg peak is over half a perfect crystal's. Glassy ones have 0.15 to 0.4 of it, and some lie between.", "The hybrid's gaps of these glasses can miss those of real films by about 2 eV either way. Silica's is 9.9 eV against a measured 8.9 (Afanas'ev and Stesmans, 2000), and MgO's barriers on GaN are 2.3 eV for holes and 0.1 for electrons, against a measured 1.2 and 2.8 (Supardan and colleagues, 2019)."], "quench_ps": 14.1, "partly_crystallised": false, "density_g_cm3": 7.258, "optical_permittivity_zz": 3.997, "gap_ev": {"r2scan": 2.714, "hse06": 3.905, "dielectric_dependent_pbe0": 4.644, "dielectric_dependent_pbe0_with_vibrations": 4.459}, "cations": {"Hf": {"anions_around": 6.1, "median_bond_angstrom": 2.09}, "Zn": {"anions_around": 4.067, "median_bond_angstrom": 1.986}}, "largest_force_left_ev_angstrom": 0.054, "structure_from_learned_potential": {"lattice_angstrom": [[11.494, 0.0, 0.0], [0.0, 11.494, 0.0], [0.0, 0.0, 11.494]], "sites_fractional": [["O", 0.6931, 0.741, 0.9091], ["O", 0.4617, 0.43, 0.6735], ["O", 0.1956, 0.1282, 0.9418], ["O", 0.699, 0.2863, 0.4508], ["Hf", 0.2473, 0.7356, 0.8812], ["O", 0.4656, 0.4428, 0.9361], ["Hf", 0.1296, 0.2967, 0.0441], ["O", 0.3211, 0.9944, 0.6215], ["Hf", 0.608, 0.1009, 0.7372], ["O", 0.3118, 0.7984, 0.2337], ["O", 0.0415, 0.3156, 0.8799], ["O", 0.2222, 0.4253, 0.9439], ["Zn", 0.5471, 0.2835, 0.1876], ["O", 0.1916, 0.4192, 0.7054], ["Hf", 0.9263, 0.0787, 0.6375], ["O", 0.1182, 0.9456, 0.1173], ["Hf", 0.6956, 0.8152, 0.7351], ["Hf", 0.0658, 0.0067, 0.9607], ["Hf", 0.3724, 0.1547, 0.9616], ["Hf", 0.8861, 0.3086, 0.7941], ["Zn", 0.9794, 0.7699, 0.8098], ["Zn", 0.2779, 0.2397, 0.2656], ["Zn", 0.9918, 0.5558, 0.4061], ["Zn", 0.0204, 0.2788, 0.3043], ["O", 0.4431, 0.7785, 0.4875], ["Hf", 0.2038, 0.0574, 0.4664], ["Zn", 0.909, 0.8, 0.5452], ["O", 0.8814, 0.1407, 0.4843], ["Hf", 0.8434, 0.1774, 0.1051], ["O", 0.3275, 0.2497, 0.8008], ["O", 0.632, 0.0448, 0.3937], ["Zn", 0.2091, 0.4997, 0.2768], ["O", 0.0961, 0.6254, 0.2738], ["O", 0.8576, 0.2909, 0.2488], ["Zn", 0.39, 0.8686, 0.3597], ["O", 0.108, 0.6463, 0.8053], ["Zn", 0.4915, 0.1318, 0.4246], ["Hf", 0.5985, 0.3572, 0.5933], ["O", 0.9132, 0.4774, 0.8056], ["O", 0.5829, 0.9475, 0.6311], ["O", 0.4017, 0.0423, 0.0922], ["O", 0.9446, 0.6355, 0.9803], ["Zn", 0.8595, 0.3234, 0.5223], ["Zn", 0.3508, 0.4368, 0.0638], ["O", 0.3617, 0.0287, 0.3896], ["O", 0.5293, 0.2268, 0.0206], ["O", 0.1505, 0.8916, 0.8603], ["O", 0.9198, 0.8824, 0.9236], ["O", 0.8684, 0.5601, 0.2606], ["O", 0.9907, 0.2645, 0.6563], ["O", 0.1382, 0.1508, 0.331], ["Hf", 0.7814, 0.7067, 0.3224], ["Zn", 0.7797, 0.4327, 0.2161], ["O", 0.82, 0.931, 0.6427], ["O", 0.0127, 0.1637, 0.0685], ["O", 0.8354, 0.7023, 0.7373], ["O", 0.1149, 0.5574, 0.5255], ["O", 0.7934, 0.2815, 0.9573], ["O", 0.4684, 0.0576, 0.8395], ["Zn", 0.1625, 0.9139, 0.6908], ["Zn", 0.5714, 0.0516, 0.1253], ["Zn", 0.5531, 0.6432, 0.48], ["Zn", 0.4982, 0.9075, 0.9334], ["O", 0.9971, 0.3786, 0.4407], ["Zn", 0.8121, 0.601, 0.8837], ["O", 0.5141, 0.79, 0.7903], ["Hf", 0.3439, 0.4344, 0.7937], ["O", 0.0867, 0.0315, 0.5974], ["O", 0.8043, 0.8497, 0.4185], ["O", 0.9781, 0.092, 0.8178], ["O", 0.5195, 0.1867, 0.5917], ["O", 0.6672, 0.5152, 0.8817], ["O", 0.2, 0.6477, 0.0233], ["O", 0.1277, 0.9168, 0.3796], ["Zn", 0.7859, 0.5823, 0.6225], ["O", 0.2767, 0.7729, 0.6929], ["Hf", 0.0564, 0.51, 0.9082], ["Zn", 0.141, 0.6686, 0.6365], ["Zn", 0.1505, 0.2493, 0.7674], ["Zn", 0.1536, 0.7777, 0.2991], ["O", 0.8176, 0.7803, 0.1712], ["O", 0.6176, 0.66, 0.3179], ["O", 0.7807, 0.1624, 0.7217], ["Hf", 0.6234, 0.3522, 0.9395], ["Zn", 0.2871, 0.9229, 0.1132], ["O", 0.8013, 0.0307, 0.0323], ["Hf", 0.5336, 0.6299, 0.8987], ["O", 0.3547, 0.8311, 0.981], ["Hf", 0.7677, 0.8535, 0.0285], ["O", 0.0381, 0.8023, 0.6438], ["O", 0.646, 0.6966, 0.6108], ["O", 0.3677, 0.6104, 0.8324], ["Hf", 0.7632, 0.1506, 0.3549], ["Zn", 0.8306, 0.0339, 0.8649], ["O", 0.7638, 0.4121, 0.6415], ["Hf", 0.4239, 0.852, 0.6415], ["O", 0.6338, 0.4237, 0.1384], ["O", 0.6033, 0.277, 0.7859], ["Zn", 0.3404, 0.6806, 0.1147], ["O", 0.6048, 0.9045, 0.0643], ["O", 0.887, 0.0709, 0.2514], ["Zn", 0.6926, 0.9348, 0.5016], ["O", 0.2304, 0.2171, 0.5571], ["Zn", 0.4256, 0.4215, 0.3766], ["O", 0.6824, 0.9685, 0.8344], ["O", 0.0182, 0.4364, 0.0649], ["O", 0.5503, 0.4749, 0.4678], ["Zn", 0.5499, 0.5658, 0.1965], ["O", 0.5026, 0.6531, 0.0612], ["Zn", 0.3593, 0.1628, 0.6573], ["Hf", 0.1497, 0.3842, 0.5385], ["O", 0.3768, 0.5125, 0.214], ["O", 0.3077, 0.269, 0.0876], ["O", 0.1492, 0.3487, 0.217], ["Zn", 0.0419, 0.0107, 0.2576], ["O", 0.6739, 0.1657, 0.1923], ["O", 0.2651, 0.4131, 0.4142], ["O", 0.4416, 0.259, 0.3145], ["O", 0.8623, 0.6382, 0.4791], ["Zn", 0.989, 0.5945, 0.1382]]}, "structure_after_r2scan": {"lattice_angstrom": [[11.425, -0.137, -0.102], [-0.137, 11.509, -0.085], [-0.102, -0.085, 11.575]], "sites_fractional": [["O", 0.693, 0.7428, 0.9094], ["O", 0.4688, 0.4332, 0.6794], ["O", 0.1945, 0.1296, 0.9446], ["O", 0.6988, 0.2841, 0.4515], ["Hf", 0.2497, 0.7375, 0.8767], ["O", 0.4677, 0.4451, 0.936], ["Hf", 0.1304, 0.2965, 0.043], ["O", 0.3192, 0.9926, 0.6206], ["Hf", 0.6054, 0.1022, 0.7373], ["O", 0.3104, 0.7985, 0.231], ["O", 0.041, 0.3167, 0.8807], ["O", 0.2249, 0.4248, 0.9434], ["Zn", 0.5429, 0.2778, 0.183], ["O", 0.1952, 0.4179, 0.7009], ["Hf", 0.9265, 0.0805, 0.6396], ["O", 0.1177, 0.9463, 0.1163], ["Hf", 0.6982, 0.8151, 0.7345], ["Hf", 0.065, 0.0063, 0.9604], ["Hf", 0.3722, 0.153, 0.9617], ["Hf", 0.8837, 0.3127, 0.7976], ["Zn", 0.9811, 0.7741, 0.8069], ["Zn", 0.2777, 0.2381, 0.2631], ["Zn", 0.9925, 0.555, 0.4078], ["Zn", 0.0208, 0.2747, 0.3043], ["O", 0.4364, 0.7728, 0.4876], ["Hf", 0.2014, 0.055, 0.4644], ["Zn", 0.9125, 0.8073, 0.5412], ["O", 0.8761, 0.136, 0.4864], ["Hf", 0.8419, 0.1791, 0.1041], ["O", 0.3258, 0.2482, 0.8005], ["O", 0.629, 0.0403, 0.3889], ["Zn", 0.2101, 0.4984, 0.2751], ["O", 0.0981, 0.6221, 0.275], ["O", 0.8558, 0.2906, 0.2495], ["Zn", 0.3897, 0.8654, 0.3613], ["O", 0.1039, 0.6483, 0.8046], ["Zn", 0.4916, 0.1305, 0.4244], ["Hf", 0.6001, 0.358, 0.5947], ["O", 0.9142, 0.4796, 0.8142], ["O", 0.5805, 0.951, 0.6275], ["O", 0.4007, 0.0455, 0.0946], ["O", 0.9486, 0.6376, 0.989], ["Zn", 0.8605, 0.3207, 0.5253], ["Zn", 0.3546, 0.4377, 0.0625], ["O", 0.3593, 0.0244, 0.3913], ["O", 0.5277, 0.2313, 0.0163], ["O", 0.1518, 0.8934, 0.8602], ["O", 0.9169, 0.882, 0.9233], ["O", 0.8667, 0.5603, 0.2653], ["O", 0.9858, 0.2644, 0.6593], ["O", 0.1394, 0.1483, 0.3298], ["Hf", 0.7813, 0.7073, 0.3241], ["Zn", 0.7761, 0.4296, 0.2221], ["O", 0.8198, 0.929, 0.6438], ["O", 0.0106, 0.1631, 0.0661], ["O", 0.8345, 0.7015, 0.7421], ["O", 0.1201, 0.5566, 0.524], ["O", 0.7936, 0.2842, 0.9597], ["O", 0.4665, 0.0573, 0.8398], ["Zn", 0.1643, 0.9183, 0.691], ["Zn", 0.5677, 0.0417, 0.1346], ["Zn", 0.5506, 0.6427, 0.4797], ["Zn", 0.5031, 0.9078, 0.9269], ["O", 0.9979, 0.3743, 0.4413], ["Zn", 0.8163, 0.6038, 0.8875], ["O", 0.5146, 0.789, 0.7858], ["Hf", 0.3463, 0.4338, 0.7936], ["O", 0.085, 0.0324, 0.5956], ["O", 0.8058, 0.853, 0.4171], ["O", 0.9798, 0.0881, 0.8174], ["O", 0.5183, 0.1879, 0.5914], ["O", 0.6689, 0.5178, 0.886], ["O", 0.2001, 0.6453, 0.0155], ["O", 0.1199, 0.9137, 0.3776], ["Zn", 0.7908, 0.586, 0.6203], ["O", 0.2772, 0.7729, 0.6952], ["Hf", 0.0622, 0.5168, 0.9171], ["Zn", 0.1386, 0.6681, 0.6371], ["Zn", 0.1469, 0.2547, 0.7663], ["Zn", 0.1518, 0.7772, 0.2957], ["O", 0.8146, 0.7788, 0.1733], ["O", 0.6158, 0.6604, 0.3202], ["O", 0.7797, 0.1602, 0.7234], ["Hf", 0.6251, 0.3553, 0.9405], ["Zn", 0.2868, 0.9218, 0.112], ["O", 0.8003, 0.0306, 0.0316], ["Hf", 0.5351, 0.6305, 0.9006], ["O", 0.3575, 0.8316, 0.9814], ["Hf", 0.7682, 0.8533, 0.0315], ["O", 0.0397, 0.8029, 0.6435], ["O", 0.6489, 0.7026, 0.6057], ["O", 0.3672, 0.61, 0.8323], ["Hf", 0.7614, 0.1499, 0.3538], ["Zn", 0.8296, 0.0334, 0.8651], ["O", 0.7667, 0.4154, 0.6419], ["Hf", 0.4237, 0.8514, 0.6391], ["O", 0.6308, 0.4233, 0.14], ["O", 0.6075, 0.2788, 0.7864], ["Zn", 0.3406, 0.6816, 0.1117], ["O", 0.6046, 0.9011, 0.0643], ["O", 0.8873, 0.0749, 0.2507], ["Zn", 0.6927, 0.9358, 0.501], ["O", 0.2314, 0.2176, 0.5513], ["Zn", 0.4291, 0.4186, 0.3738], ["O", 0.6781, 0.9695, 0.8324], ["O", 0.022, 0.4368, 0.0674], ["O", 0.5519, 0.4737, 0.4714], ["Zn", 0.5499, 0.5662, 0.1949], ["O", 0.5027, 0.6534, 0.0615], ["Zn", 0.3559, 0.1635, 0.6565], ["Hf", 0.1544, 0.3845, 0.5339], ["O", 0.377, 0.5136, 0.2132], ["O", 0.3097, 0.2709, 0.0874], ["O", 0.149, 0.3445, 0.2169], ["Zn", 0.0392, 0.0089, 0.254], ["O", 0.6711, 0.1633, 0.1902], ["O", 0.2687, 0.415, 0.412], ["O", 0.4425, 0.2563, 0.3132], ["O", 0.8664, 0.6416, 0.4792], ["Zn", 0.9844, 0.5904, 0.1434]]}, "run_times": ["r²SCAN and HSE06 on the channel's crystal in our DFT code (4 atoms): 11 s on 16 vCPUs (Intel Xeon).", "melt, quench and vibrations of the glass with PET-MAD, 6 runs (120 atoms): 1,424 to 3,411 s each on 4 vCPUs (AMD EPYC, Intel Xeon).", "r²SCAN relaxation of the glass in our DFT code, 6 runs (120 atoms): 256 to 557 s each on 16 vCPUs (AMD EPYC, Intel Xeon).", "levels of the glass in our DFT code, once with HSE06 and twice with dielectric-dependent PBE0, 6 runs (120 atoms): 662 to 1,218 s each on 16 vCPUs (AMD EPYC, Intel Xeon).", "melt and quench of the insulator on the channel with PET-MAD, 10 runs (297 atoms): 763 to 1,888 s each on 16 vCPUs (AMD EPYC, Intel Xeon).", "r²SCAN relaxation of the stack in our DFT code, 10 runs (387 atoms): 514 to 1,544 s each on 16 vCPUs (AMD EPYC, Intel Xeon)."]}